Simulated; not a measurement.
{"formula": "CaPd5", "space_group": "P6/mmm", "property": "relaxed structure and formation energy", "method": {"name": "r²SCAN", "program": "dft", "known_error": "On alloys and other crystals with few anions or none in our tests, it missed measured formation enthalpies by 0.05 eV per atom and volumes by 1.5% on average."}, "notes": ["A learned potential took the relaxation's first steps, and DFT finished it. No distortion of lower symmetry was looked for, except any that an order of spins or orbitals brings, so the crystal may be unstable against one.", "The hull is built from a list of measured and predicted phases of these elements, in the same method. Most of those were relaxed by a learned potential and then loosely by DFT, which in a few left the potential's cell as it was.", "In our tests the cohesive energies of 22 transition metals missed by 0.4 eV per atom on average, and a compound carries its elements' errors in proportion.", "The states at the Fermi level are averaged over about 0.1 eV.", "A label such as Pd1 counts that element's sites, in the structure's order.", "The formation energy is relative to fcc Ca and fcc Pd (ferromagnetic in r²SCAN, unlike the real metal; the moments lower it by about 10 meV per atom).", "The relaxed crystal is itself among the listed phases, one from the Materials Project."], "caution": "Some of these results are doubtful; see the notes after them.", "values": {"formation_energy_eV_per_atom": -0.373, "energy_above_hull_meV_per_atom": 8, "cohesive_energy_eV_per_atom": 4.14, "band_gap_eV": 0.0, "states_at_fermi_level_per_eV_per_atom": 0.89, "unenhanced_sommerfeld_coefficient_mJ_per_K2_per_mol_of_atoms": 2.09, "density_g_per_cm3": 8.85, "volume_Å3_per_atom": 17.89, "magnetic_order": "none", "dimensions_of_bonding": 3, "is_polar": false, "nearest_neighbours_Å": {"Pd–Pd": 2.65, "Ca–Pd": 3.06}, "neighbours": {"Ca": "18 Pd (6 at 3.06 and 12 at 3.45 Å)", "Pd1": "9 Pd (6 at 2.69 and 3 at 3.06 Å) and 3 Ca at 3.06 Å", "Pd2": "8 Pd (4 at 2.65 and 4 at 2.69 Å) and 4 Ca at 3.45 Å [distorted icosahedron]"}, "lowest_mixture_of_other_formulas": [{"formula": "CaPd3", "space_group": "R-3m", "share_of_atoms": 0.667, "formation_energy_eV_per_atom": -0.571, "structure_is_by_analogy": true}, {"formula": "Pd", "share_of_atoms": 0.333}], "energy_above_that_mixture_meV_per_atom": 8}, "measured": ["Measured: volume 16.15 Å³/atom (diffraction)."], "structure": {"cell": {"a": 5.298, "c": 4.417}, "sites": [["Ca", "1a", 0, 0, 0], ["Pd", "2c", "1/3", "2/3", 0], ["Pd", "3g", 0.5, 0, 0.5]], "relaxed_in": "r²SCAN", "before_relaxation": {"source": "a calculated one from the Materials Project", "space_group": "P6/mmm", "cell": {"a": 5.305, "c": 4.424}, "sites": [["Ca", "1a", 0, 0, 0], ["Pd", "2c", "1/3", "2/3", 0], ["Pd", "3g", 0.5, 0, 0.5]]}}, "notes_on_the_results": {"notes": ["Learned potentials relaxed some other structures of this formula and put them higher, and DFT didn't calculate them, so one may still be lower. The nearest is in space group P-62m, and is estimated to lie about 40 meV per atom higher.", "No lower state came from starting with parallel or opposed spins."]}, "run_times": {"relaxation_and_ground_state": ["r²SCAN single point, 11 runs: from 3 s (6 atoms, 392 k-points, light settings) to 60 s (6 atoms, 392 k-points, spin-polarised, light settings) on 4 vCPUs (AMD EPYC), summing to 3.6 min.", "r²SCAN relaxation (6 atoms, 441 k-points, 3 steps): 9 s on 4 vCPUs (AMD EPYC).", "r²SCAN single point with band energies (6 atoms, 576 k-points, bands at 182 k-points): 11 s on 4 vCPUs (AMD EPYC).", "Together these used 16 vCPU-minutes."]}}